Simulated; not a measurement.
{"formula": "TiV12Mo6", "space_group": "P-1", "property": "electric field gradients and quadrupole couplings", "method": {"name": "r²SCAN", "program": "dft", "known_error": "In our tests on 74 crystals, none a known magnet or with a U, 83 quadrupole couplings lay typically 10% from the measured ones, but small ones can be far off, and in four salts with nearly degenerate d orbitals Fe's Mössbauer splittings were mostly 1.6 to 3 times too large."}, "notes": ["The gradients are for atoms at rest. Vzz is the tensor's principal value of largest size. A coupling is the size of eQVzz/h, for the isotope's tabulated quadrupole moment Q (Stone, IAEA, INDC(NDS)-0833, 2021). A site's number counts its element's sites in the structure's order.", "The gradients are those of the magnetic state, whose order, uneven filling of the orbitals or slight distortion can give a site a gradient or an asymmetry that the structure's symmetry forbids. Where it makes a site's atoms differ, the largest is given. An NQR line leaves out the hyperfine field of that order, which would split it."], "caution": "Some of these results are doubtful; see the notes after them.", "structure": {"cell": {"a": 5.078, "b": 6.766, "c": 7.929, "alpha": 84.52, "beta": 86.9, "gamma": 82.73}, "sites": [["Ti", "1a", 0, 0, 0], ["V", "2i", 0.0513, 0.3185, 0.7856], ["V", "2i", 0.1643, 0.9442, 0.3658], ["V", "2i", 0.2581, 0.58, 0.9509], ["V", "2i", 0.3221, 0.897, 0.7341], ["V", "2i", 0.4271, 0.525, 0.3127], ["V", "2i", 0.4853, 0.8349, 0.1008], ["Mo", "2i", 0.1033, 0.6358, 0.581], ["Mo", "2i", 0.2155, 0.2649, 0.1551], ["Mo", "2i", 0.3671, 0.2094, 0.5307]], "relaxed_in": "r²SCAN", "starting_structure": "a calculated one from the Alexandria database"}, "values": {"sites": {"Ti": {"Vzz_1e21_V_per_m2": 0.77, "asymmetry": 0.44, "isotope": "49Ti", "quadrupole_coupling_size_MHz": 4.62, "highest_NQR_line_MHz": 0.971}, "V1": {"Vzz_1e21_V_per_m2": 1.24, "asymmetry": 0.73, "Vzz_axis": "along its bonds to Mo and Ti", "isotope": "51V", "quadrupole_coupling_size_MHz": 1.56, "highest_NQR_line_MHz": 0.316}, "V2": {"Vzz_1e21_V_per_m2": 0.68, "asymmetry": 0.65, "Vzz_axis": "at 84° to its shortest bond (to Mo)", "isotope": "51V", "quadrupole_coupling_size_MHz": 0.853, "highest_NQR_line_MHz": 0.175}, "V3": {"Vzz_1e21_V_per_m2": 0.66, "asymmetry": 0.68, "Vzz_axis": "at 76° to its shortest bond (to Mo)", "isotope": "51V", "quadrupole_coupling_size_MHz": 0.824, "highest_NQR_line_MHz": 0.168}, "V4": {"Vzz_1e21_V_per_m2": 0.73, "asymmetry": 0.4, "Vzz_axis": "along its bonds to Mo and Ti", "isotope": "51V", "quadrupole_coupling_size_MHz": 0.919, "highest_NQR_line_MHz": 0.194}, "V5": {"Vzz_1e21_V_per_m2": -0.48, "asymmetry": 0.54, "Vzz_axis": "at 80° to its shortest bond (to V)", "isotope": "51V", "quadrupole_coupling_size_MHz": 0.602, "highest_NQR_line_MHz": 0.125}, "V6": {"Vzz_1e21_V_per_m2": -0.57, "asymmetry": 0.82, "Vzz_axis": "at 25° to its shortest bond (to Mo)", "isotope": "51V", "quadrupole_coupling_size_MHz": 0.721, "highest_NQR_line_MHz": 0.143}, "Mo1": {"Vzz_1e21_V_per_m2": -1.76, "asymmetry": 0.62, "isotope": "95Mo", "quadrupole_coupling_size_MHz": 0.938, "highest_NQR_line_MHz": 0.264}, "Mo2": {"Vzz_1e21_V_per_m2": 2.43, "asymmetry": 0.8, "isotope": "95Mo", "quadrupole_coupling_size_MHz": 1.29, "highest_NQR_line_MHz": 0.353}, "Mo3": {"Vzz_1e21_V_per_m2": 2.07, "asymmetry": 0.6, "isotope": "95Mo", "quadrupole_coupling_size_MHz": 1.1, "highest_NQR_line_MHz": 0.312}}}, "ground_state": {"method": "r²SCAN", "program": "dft", "energy_above_hull_meV_per_atom": 26, "magnetic_order": "ferromagnetic"}, "notes_on_the_results": {"notes": ["At V2, a coarser mesh of k-points changes the gradient by 6%.", "At V5, a coarser mesh of k-points changes the gradient by 8%.", "At V6, a coarser mesh of k-points changes the gradient by 7%.", "By Löwdin's projections, V1's d orbitals hold 3.96 electrons, and dxy + dx²−y² − (dxz + dyz)/2 − dz² is +0.01, with z along the axis of Vzz; V2's d orbitals hold 3.93 electrons, and dxy + dx²−y² − (dxz + dyz)/2 − dz² is +0.04, with z along the axis of Vzz; V4's d orbitals hold 3.95 electrons, and dxy + dx²−y² − (dxz + dyz)/2 − dz² is +0.02, with z along the axis of Vzz. These counts move charge from anions to cations, so they compare only between sites with like neighbours, and to about 0.03 electron. A positive imbalance makes Vzz more positive, but uneven p orbitals, which aren't counted, often outweigh it.", "At Ti, Mo1, Mo2 and Mo3, a coarser mesh of k-points may change the gradient by up to a quarter, or by 0.04 × 10²¹ V/m² where it is small.", "Where the asymmetry is near 1, Vzz's sign and axis say little.", "The remaining notes are on the crystal's structure and ground state.", "DFT often gives a metal weak moments that the real one lacks, so this one's may not be real."]}, "run_times": {"this_property": ["r²SCAN single point with electric field gradients, 2 runs (19 atoms, spin-polarised): 3.4 min (350 k-points) and 6.5 min (704 k-points) on 16 vCPUs (AMD EPYC).", "r²SCAN single point (19 atoms, 384 k-points, spin-polarised): 5.5 min on 16 vCPUs (AMD EPYC).", "Together these used 4.1 vCPU-hours."]}}